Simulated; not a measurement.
{"formula": "La2MnTiS6", "space_group": "P2_1/c", "property": "Bader charges", "method": {"name": "r²SCAN, with Bader's analysis of the density", "program": "our DFT code", "known_error": "In our tests on over 100 crystals, our DFT code's and VASP's mean charges of an element differed by 0.01 e in the median, and by about 0.3 e at most, in perchlorates, where our DFT code's match a calculation with all the electrons."}, "notes": ["A Bader charge is not an oxidation state: in a salt it's usually smaller, and in an alloy it also counts how the atoms share the space.", "Our own script averages the atoms' charges, and gives any maximum of the density on a bond between two like atoms of a non-metal or metalloid to those atoms.", "The remaining notes are on the crystal's structure and ground state.", "r²SCAN can choose the wrong magnetic order, or give one to a crystal that really has none."], "caution": "The crystal's structure or ground state is in some doubt; see the notes after the results.", "values": {"mean_charges_e": {"La": 1.96, "Mn": 1.29, "Ti": 1.88, "S": -1.18}, "mean_basin_volumes_Å3": {"La": 20.4, "Mn": 11.0, "Ti": 9.0, "S": 25.8}}, "structure": {"cell": {"a": 6.456, "b": 7.115, "c": 11.352, "beta": 124.31}, "sites": [["La", "4e", 0.2149, 0.0964, 0.7488], ["Mn", "2a", 0, 0, 0], ["Ti", "2d", 0.5, 0, 0.5], ["S", "4e", 0.1386, 0.1827, 0.4495], ["S", "4e", 0.2716, 0.6971, 0.448], ["S", "4e", 0.3586, 0.0215, 0.2532]], "relaxed_in": "r²SCAN", "starting_structure": "a calculated one from the Alexandria database"}, "ground_state": {"method": "r²SCAN", "program": "our DFT code", "energy_above_hull_meV_per_atom": 0, "magnetic_order": "antiferromagnetic"}, "notes_on_the_results": {"notes": ["The remaining notes are on the crystal's structure and ground state.", "Without a U, the gap in r²SCAN of a compound with moments on an open d shell can be several times too narrow."]}, "run_times": {"this_property": ["Our DFT code, r²SCAN single point with Bader charges (40 atoms, 48 k-points, spin-polarised): 87 s on 16 vCPUs (AMD EPYC)."]}}